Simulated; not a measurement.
{"formula": "In0.5Rh1.5O3", "space_group": "R-3c", "property": "random alloy", "of": {"alloy": "(In1-xRhx)2O3", "x": 0.75}, "method": {"name": "r²SCAN on a special quasirandom cell of 120 atoms, at 0 K and without the entropy of mixing; the gap is HSE06's without spin–orbit coupling, self-consistent on one k-point, plus what a dense mesh adds in the end members, and with degenerate band edges averaged", "program": "The DFT code, and icet 4.0 for the arrangement", "known_error": "In our tests on 13 compounds of Ru, Rh or Os without moments, to which it gave under 2.3 eV, HSE06's gap was always wider than the measured one, by 0.35 eV on average."}, "notes": ["The distances are means over each shared site's 6 nearest atoms.", "The formation energy is relative to fcc Rh, tetragonal In and O₂ molecules.", "Coordinates of k are in the reciprocal axes of the conventional cell."], "values": {"band_gap_eV": 2.65, "band_gap_with_spin_orbit_eV": 2.65, "gap_type": null, "bowing_at_this_x_eV": null, "end_members_gaps_in_this_structure_eV": {"In2O3": 2.74, "Rh2O3": 2.53}, "mixing_energy_meV_per_atom": 40.5, "interaction_parameter_eV_per_shared_site": 0.54, "formation_energy_eV_per_atom": -1.082, "density_g_per_cm3": 7.77, "volume_Å3_per_atom": 11.11, "volume_above_vegards_law_percent": 0.1, "mean_nearest_neighbour_distances_Å": {"In–O": 2.16, "Rh–O": 2.06}}, "structure": {"cell": {"a": 5.248, "c": 13.972}, "sites": [[{"In": 0.25, "Rh": 0.75}, "12c", 0, 0, 0.1489], ["O", "18e", 0.2983, 0, 0.25]], "relaxed_in": "r²SCAN", "starting_structure": "one between the relaxed In2O3 and Rh2O3, both begun in the structure of In2O3, which is a measured one from the Crystallography Open Database"}, "ground_state": {"method": "r²SCAN", "program": "dft", "energy_above_hull_meV_per_atom": 51}, "notes_on_the_results": {"notes": ["The valence top has only 45% of its weight at Γ and the conduction bottom has only 43% of its weight at zone-boundary point k = (0, 0.5, 1), unlike an end member's, so the gap counts as neither direct nor indirect. It may be narrower in a larger cell.", "The bowing has no value, since a band edge is unlike the end members'. Taken as they stand, the gaps would give 5.15 eV.", "That figure is of the gap from Γ to zone-boundary point k = (0, 0.5, 1), which is 6.87 eV in In2O3 and 2.53 in Rh2O3.", "Among measured and predicted phases the hull is of Rh2O3 (Pbcn) and In2O3 (Ia-3), and lies 11 meV per atom below the end members in this structure, from which the mixing energy is taken.", "The structure is the supercell's average, in In2O3's symmetry, and the atoms lie up to 0.16 Å from its sites. A learned potential took the relaxation's first steps, and DFT finished it.", "Another structure of this formula, one from Alexandria in space group Cmmm, lies 41 meV per atom below the crystal. That structure has a formation energy of −1.123 eV per atom and 11.3 Å³ per atom, and is listed with 10 atoms in its primitive cell. On its own mesh of k-points, that structure's gap is zero in r²SCAN (a full calculation may find another magnetic order, and a gap that differs by about 1 eV)."]}, "run_times": {"this_property": ["r²SCAN single point, 2 runs (10 atoms): 4 s (7×7×7 k-mesh) and 5 s (4×4×4 k-mesh, spin-polarised) on 4 vCPUs (AMD EPYC).", "r²SCAN relaxation (10 atoms, 4×4×4 k-mesh, 4 steps): 4 s on 4 vCPUs (AMD EPYC).", "r²SCAN single point with band energies, 3 runs (10 atoms, 4×4×4 k-mesh): from 4 s (bands at 21 k-points) to 7 s (bands at 19 k-points) on 4 vCPUs (AMD EPYC), summing to 16 s.", "The learned potential PET-MAD, first guess at the structure, which DFT may not use (10 atoms): 15 s on 4 vCPUs (Intel Xeon).", "r²SCAN single point, 7 runs (10 atoms): from 8 s (4×4×4 k-mesh, spin-polarised) to 12 s (8×8×8 k-mesh) on 4 vCPUs (Intel Xeon), summing to 71 s.", "r²SCAN relaxation, 3 runs (10 atoms): from 7 s (108 k-points, 2 steps) to 13 s (6×6×6 k-mesh, 6 steps) on 4 vCPUs (Intel Xeon), summing to 31 s.", "r²SCAN relaxation (120 atoms, 2×2×2 k-mesh, 6 steps): 3.1 min on 16 vCPUs (Intel Xeon).", "r²SCAN single point with band energies, 5 runs (10 atoms): from 6 s (12 k-points, bands at 4 k-points) to 16 s (6×6×6 k-mesh, bands at 162 k-points) on 4 vCPUs (Intel Xeon), summing to 44 s.", "r²SCAN single point with band energies (120 atoms, 1 k-point, bands at 13 k-points): 1.8 min on 16 vCPUs (Intel Xeon).", "The learned potential PET-MAD, relaxations of the shaken end members, with the choice of their supercell (120 atoms): 49 s on 4 vCPUs (AMD EPYC).", "HSE06 single point with band energies, 4 runs (10 atoms, bands at 4 k-points): from 19 s (4×4×4 k-mesh) to 28 s (12 k-points) on 16 vCPUs (Intel Xeon), summing to 95 s.", "icet and the learned potential PET-MAD, search for a special quasirandom structure, and its relaxation to start DFT from (120 atoms): 69 s on 4 vCPUs (Intel Xeon).", "r²SCAN+SOC single point with band energies, 2 runs (10 atoms, 12 k-points, bands at 4 k-points): 11 to 12 s each on 4 vCPUs (Intel Xeon).", "HSE06 single point with unfolded bands (120 atoms, 1 k-point, bands at 4 k-points): 76 min on 16 vCPUs (Intel Xeon).", "Together these used 22 vCPU-hours.", "Its runs, timed or not, include those on its pure end members."]}}